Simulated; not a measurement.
{"formula": "CH6GeI3N3", "space_group": "P2_1/c", "property": "band gap", "method": {"name": "HSE06, without phonons or spin–orbit coupling, but for the values that name the coupling", "program": "dft", "known_error": "In our tests on 150 semiconductors to which it gave 1 to 4 eV, HSE06 missed the measured gap by 0.3 eV on average, and was up to about 1 eV too narrow in ionic ones."}, "notes": ["HSE06's band edges were sought on its k-mesh, at points where the ground state's bands lie at or near their edges, and where its own levels pointed to a narrower gap. So a place that symmetry doesn't fix is usually taken from those bands, and is only rough.", "The change that spin–orbit coupling makes to the gap is from HSE06 made self-consistent with it.", "If this is a halide perovskite, its gap with the coupling is far too narrow: in our tests by 0.5 eV with germanium, and in static cubic cells by 1.1 to 2.1 with tin and 1.5 with lead.", "Coordinates of k are in the reciprocal axes of the conventional cell."], "structure": {"cell": {"a": 9.112, "b": 7.24, "c": 17.824, "beta": 120.64}, "sites": [["Ge", "4e", 0.0302, 0.0979, 0.2605], ["C", "4e", 0.3233, 0.6911, 0.5811], ["N", "4e", 0.1692, 0.6692, 0.5707], ["N", "4e", 0.3415, 0.7169, 0.0218], ["N", "4e", 0.4586, 0.6188, 0.6503], ["H", "4e", 0.0667, 0.7298, 0.5201], ["H", "4e", 0.1564, 0.6189, 0.6199], ["H", "4e", 0.2373, 0.6801, 0.9648], ["H", "4e", 0.4483, 0.5683, 0.7002], ["H", "4e", 0.4554, 0.7171, 0.025], ["H", "4e", 0.4233, 0.1382, 0.8402], ["I", "4e", 0.1191, 0.158, 0.6549], ["I", "4e", 0.2028, 0.1785, 0.9097], ["I", "4e", 0.3115, 0.638, 0.8109]], "relaxed_in": "r²SCAN+rVV10", "starting_structure": "a measured one from the Crystallography Open Database"}, "values": {"band_gap_eV": 3.24, "gap_type": "indirect", "valence_top_at": "near k = (0.33, 0, −0.33)", "conduction_bottom_at": "Γ", "least_direct_gap_eV": 3.3, "least_direct_gap_at": "Γ", "band_gap_with_spin_orbit_eV": 3.14, "least_direct_gap_with_spin_orbit_eV": 3.18}, "ground_state": {"method": "r²SCAN+rVV10", "program": "dft", "energy_above_hull_meV_per_atom": 30, "band_gap_eV": 2.82, "band_gap_with_spin_orbit_eV": 2.72, "magnetic_order": "none"}, "notes_on_the_results": {"notes": ["At their nearest, the two edges' k-points lie 0.23 Å⁻¹ apart."]}, "run_times": {"this_property": ["HSE06 single point with band energies, 2 runs (56 atoms, 4 k-points): 95 s (bands at 1 k-point) and 1.9 min (bands at 7 k-points) on 32 vCPUs (Intel Xeon).", "HSE06+SOC single point with band energies (56 atoms, 4 k-points, bands at 1 k-point): 7.1 min on 32 vCPUs (AMD EPYC).", "Together these used 5.6 vCPU-hours."]}}